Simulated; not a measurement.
{"formula": "LiAuI2", "space_group": "R-3m", "property": "spin–orbit splittings at the band edges", "method": {"name": "r²SCAN with spin–orbit coupling", "program": "dft", "known_error": "In our tests on 11 semiconductors with no atom heavier than tellurium, r²SCAN's split-off energies were typically 5% under the measured ones (in Carrier and Wei, arXiv:cond-mat/0403409), while its gaps are usually too narrow, and its spin splittings have had only one test against measurement (Sakano et al., arXiv:1205.3005)."}, "notes": ["The bands, and so the gap, were made self-consistent with spin–orbit coupling, with no atom moved.", "The crystal has an inversion, which with time reversal keeps every level twofold, so no band's spins are split.", "Coordinates of k are in the reciprocal axes of the conventional cell.", "The remaining notes are on the crystal's structure and ground state.", "In our tests on compounds of Rh, Ir, Pd, Pt or Au with oxygen or a halogen, the gap in r²SCAN+rVV10 was typically 30 to 50% narrower than HSE06's, which may itself be too wide.", "With spin–orbit coupling a gap in r²SCAN+rVV10 is usually too narrow, so it needn't be nearer the real one than the gap without."], "values": {"r²SCAN_gap_without_the_coupling_eV": 2.53, "r²SCAN_gap_with_the_coupling_eV": 2.18, "valence_top_at": "zone-boundary point k = (0, 0, 1.5)", "conduction_bottom_at": "Γ", "valence_spin_splitting_meV": 0, "valence_spin_splitting_coefficient_α_eV_Å": 0, "conduction_spin_splitting_meV": 0, "conduction_spin_splitting_coefficient_α_eV_Å": 0}, "structure": {"cell": {"a": 4.298, "c": 24.685}, "sites": [["Li", "3a", 0, 0, 0], ["Au", "3b", 0, 0, 0.5], ["I", "6c", 0, 0, 0.3965]], "relaxed_in": "r²SCAN+rVV10", "starting_structure": "a calculated one from the Alexandria database"}, "ground_state": {"method": "r²SCAN+rVV10", "program": "dft", "energy_above_hull_meV_per_atom": 104, "magnetic_order": "none"}, "notes_on_the_results": {"notes": ["Without the coupling, neither edge is a threefold level that lies clear of the other bands, so no split-off energy is given."]}, "run_times": {"this_property": ["r²SCAN single point, 2 runs (4 atoms): 5 s (81 k-points) and 13 s (338 k-points) on 4 vCPUs (Intel Xeon).", "r²SCAN single point with band energies, 2 runs (4 atoms, 81 k-points): 6 s (bands at 14 k-points) and 9 s (bands at 51 k-points) on 4 vCPUs (Intel Xeon).", "r²SCAN+SOC single point with band energies (4 atoms, 81 k-points, with a search for the band edges over many further k-points): 5 s on 16 vCPUs (Intel Xeon).", "Together these used 3.5 vCPU-minutes."]}}